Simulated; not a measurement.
{"formula": "Sr3Zn", "space_group": "Pnma", "property": "electric field gradients and quadrupole couplings", "method": {"name": "r²SCAN", "program": "dft", "known_error": "These runs use the DFT code's usual PAW data, as the ground state did."}, "notes": ["The gradients are for atoms at rest. Vzz is the tensor's principal value of largest size. A coupling is the size of eQVzz/h, for the isotope's tabulated quadrupole moment Q (Stone, IAEA, INDC(NDS)-0833, 2021). A site's number counts its element's sites in the structure's order.", "The remaining notes are on the crystal's structure and ground state.", "r²SCAN can give a metal moments that are too large, or that the real one lacks, and can choose the wrong order."], "caution": "Some of these results are doubtful; see the notes after them.", "structure": {"cell": {"a": 8.444, "b": 11.065, "c": 7.449}, "sites": [["Sr", "4c", 0.0383, 0.25, 0.1472], ["Sr", "8d", 0.1754, 0.0676, 0.666], ["Zn", "4c", 0.3813, 0.25, 0.9481]], "relaxed_in": "r²SCAN", "starting_structure": "a calculated one from the Alexandria database"}, "values": {"sites": {"Sr1": {"Vzz_1e21_V_per_m2": -4.02, "asymmetry": 0.88, "isotope": "87Sr", "quadrupole_coupling_size_MHz": 29.7, "highest_NQR_line_MHz": 4.62}, "Sr2": {"Vzz_1e21_V_per_m2": 3.09, "asymmetry": 0.63, "isotope": "87Sr", "quadrupole_coupling_size_MHz": 22.8, "highest_NQR_line_MHz": 3.68}, "Zn": {"Vzz_1e21_V_per_m2": 2.46, "asymmetry": 1.0, "isotope": "67Zn", "quadrupole_coupling_size_MHz": 7.25, "highest_NQR_line_MHz": 1.92}}}, "ground_state": {"method": "r²SCAN", "program": "dft", "energy_above_hull_meV_per_atom": null, "magnetic_order": "ferromagnetic"}, "notes_on_the_results": {"notes": ["At Sr1 and Sr2, a coarser mesh of k-points may change the gradient by up to a quarter, or by 0.04 × 10²¹ V/m² where it is small.", "The gradients are those of the magnetic state, whose order, uneven filling of the orbitals or slight distortion can give a site a gradient or an asymmetry that the structure's symmetry forbids. Where it makes a site's atoms differ, the largest is given. Vzz runs from ±1.19 to 2.46 at Zn, from −4.02 to −3.34 at Sr1 and from +2.63 to +3.09 at Sr2. An NQR line leaves out the hyperfine field of that order, which would split it.", "Where the asymmetry is near 1, Vzz's sign and axis say little.", "The remaining notes are on the crystal's structure and ground state.", "In its magnetic order, a distortion shifts atoms by up to 0.05 Å, which is averaged out in the structure that is given.", "We don't give the energy above the hull, which is in doubt."]}, "run_times": {"this_property": ["r²SCAN single point with electric field gradients (32 atoms, 90 k-points, spin-polarised): 13 min on 16 vCPUs (Intel Xeon).", "r²SCAN single point with electric field gradients on a coarser k-mesh as a check (32 atoms, 36 k-points, spin-polarised): 5.7 min on 16 vCPUs (Intel Xeon).", "Together these used 4.9 vCPU-hours."]}}